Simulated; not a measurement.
{"formula": "ZnIrF6", "space_group": "R-3", "property": "dielectric response", "method": {"name": "r²SCAN finite displacements for the vibrations and the Born charges, by forces and Berry phases, and HSE06 perturbation theory for the electronic permittivity, at 0 K, in its magnetic order", "program": "dft", "known_error": "In our tests of this method on magnetic insulators in which HSE06 gave a value, most of them with a U, the electronic permittivity was typically 5% from the measured one (12 crystals, whose mean errors reached 10%), and the static one typically 7% (15, many measured at room temperature, whose mean errors reached 21%), but no tested crystal had a moment on a 4d or 5d metal."}, "notes": ["Perturbation theory here doesn't take r²SCAN with spin, so the electronic permittivity is HSE06's, on the same structure.", "The indices and the reflectance, at normal incidence, hold well below the gap and above the vibrations, and the polarisability is by Clausius and Mossotti's relation. A single permittivity is a mean over directions, and the single index and the reflectance follow from the mean electronic permittivity. The principal indices are listed lowest first, and the birefringence is their spread.", "Tensors have x along a and y in the plane of a and b, and a Born tensor is that of the atom at its site's listed position, with a row for each direction of the field.", "The listed frequencies are harmonic, at Γ and transverse, with each degenerate set given once. Stability away from Γ wasn't calculated.", "The values leave out spin–orbit coupling.", "The remaining notes are on the crystal's structure and ground state.", "With spin–orbit coupling a gap in r²SCAN is usually too narrow, so it needn't be nearer the real one than the gap without.", "The magnetic orders were compared without spin–orbit coupling, which is strong on Ir, and can change which is lowest.", "r²SCAN can choose the wrong magnetic order, or give one to a crystal that really has none."], "caution": "Some of these results are doubtful; see the notes after them.", "values": {"static_permittivity": 5.64, "electronic_permittivity": 2.67, "ionic_permittivity": 2.98, "refractive_index": 1.63, "principal_refractive_indices": [1.624, 1.624, 1.651], "birefringence": 0.026, "reflectance_below_the_gap": 0.058, "electronic_polarisability_Å3_per_formula_unit": 8.47, "static_permittivity_tensor": [[5.41, 0, 0], [0, 5.41, 0], [0, 0, 6.11]], "electronic_permittivity_tensor": [[2.64, 0, 0], [0, 2.64, 0], [0, 0, 2.72]], "born_charges_e": [{"site": "Zn", "mean": 2.69, "tensor": [[2.58, -0.45, 0], [0.45, 2.58, 0], [0, 0, 2.91]]}, {"site": "Ir", "mean": 3.66, "tensor": [[3.62, 0.37, 0], [-0.37, 3.62, 0], [0, 0, 3.75]]}, {"site": "F", "mean": -1.06, "tensor": [[-1.03, -0.5, 0.59], [-0.53, -1.04, 0.54], [0.59, 0.55, -1.11]]}], "infrared_active_frequencies_cm-1": [166, 178, 203, 234, 340, 341, 550, 551], "permittivity_that_each_adds": [1.02, 0.66, 0.03, 0.09, 0.05, 0.23, 0.33, 0.57], "other_optical_frequencies_cm-1": [137, 229, 230, 245, 358, 637], "highest_polar_longitudinal_frequency_cm-1": 651}, "structure": {"cell": {"a": 4.993, "c": 13.801}, "sites": [["Zn", "3a", 0, 0, 0], ["Ir", "3b", 0, 0, 0.5], ["F", "18f", 0.0097, 0.3592, 0.2491]], "relaxed_in": "r²SCAN", "starting_structure": "a calculated one, made by putting other elements into a structure from the Materials Project or the Crystallography Open Database and relaxing it with the learned potential PET-OMat"}, "ground_state": {"method": "r²SCAN", "program": "dft", "energy_above_hull_meV_per_atom": 0, "magnetic_order": "ferromagnetic", "kind_of_order_is_decided_in_this_method": false}, "notes_on_the_results": {"notes": ["Of the 2.98 that the ions add to the mean permittivity, 1.02 comes from the vibration at 166 cm⁻¹ (kinetic energy 49% Zn and 45% F), 0.66 from that at 178 cm⁻¹ (68% Zn and 27% F) and 0.57 from that at 551 cm⁻¹ (86% F and 14% Ir). The polar vibrations' mean frequency, weighted by what each adds and taken over inverse squares, is 213 cm⁻¹.", "The lowest optical vibration's kinetic energy is 100% F, and the highest one's 100% F.", "Where the gap without exact exchange is narrow or closed, as it is here, HSE06's electronic permittivity can be far off.", "The structure's symmetry forbids piezoelectricity.", "For comparison, the crystal was relaxed again and calculated wholly in PBEsol, with a U of 2.5 eV on Ir. Its volume there is 1.7% larger. Its gap on the k-mesh is then 0.95 eV. That gives a mean electronic permittivity of 3.10 and a static one of 6.18, with the lowest vibration at 125 cm⁻¹. That relaxation, and any run in PBEsol with phonons or Berry phases, count in this record's times, but not in its values.", "The remaining notes are on the crystal's structure and ground state.", "The magnetic order is undecided, since the lowest states are too close to rank with confidence.", "Without a U, the gap in r²SCAN of a compound with moments on an open d shell can be several times too narrow.", "Spin–orbit coupling takes the ground state's largest spin moment from 0.52 to 0.30 μB."]}, "run_times": {"this_property": ["r²SCAN finite-difference Γ-point phonons with their ground state (8 atoms, 432 k-points, spin-polarised): 2.4 min on 16 vCPUs (AMD EPYC).", "r²SCAN single point with Berry-phase polarisation (8 atoms, 8×8×8 k-mesh, spin-polarised): 15 s on 4 vCPUs (AMD EPYC).", "r²SCAN single point with Berry-phase polarisation, 8 runs (8 atoms, 8×8×8 k-mesh, spin-polarised): 21 to 31 s each on 16 vCPUs (AMD EPYC), summing to 3.3 min.", "HSE06 single point (8 atoms, 98 k-points, spin-polarised): 32 s on 16 vCPUs (AMD EPYC).", "HSE06 DFPT permittivity and Born charges with their ground state (8 atoms, 98 k-points, further k-points of its own for the field's response, spin-polarised): 3.5 min on 16 vCPUs (AMD EPYC).", "PBEsol+U single point, 6 runs (8 atoms, spin-polarised): from 5 s (98 k-points) to 14 s (432 k-points) on 4 vCPUs (AMD EPYC), summing to 46 s.", "PBEsol+U search for the lowest filling of the orbitals, 2 runs (8 atoms, 3×3×3 k-mesh, spin-polarised, light settings): 3 to 13 s each on 4 vCPUs (AMD EPYC).", "PBEsol+U relaxation (8 atoms, 6×6×6 k-mesh, spin-polarised, 6 steps): 18 s on 4 vCPUs (AMD EPYC).", "PBEsol+U single point with band energies (8 atoms, 432 k-points, bands at 247 k-points, spin-polarised): 8 s on 16 vCPUs (AMD EPYC).", "PBEsol+U single point with band energies (8 atoms, 432 k-points, bands at 26 k-points, spin-polarised): 11 s on 4 vCPUs (AMD EPYC).", "PBEsol+U DFPT Γ-point phonons, permittivity and Born charges with their ground state (8 atoms, 6×6×6 k-mesh, further k-points of its own for the field's response, spin-polarised): 36 s on 16 vCPUs (AMD EPYC).", "Together these used 2.9 vCPU-hours."]}}